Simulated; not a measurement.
{"formula": "V3TeI4Cl3", "space_group": "Cm", "property": "magnetocrystalline anisotropy and orbital moments", "method": {"name": "r²SCAN with spin–orbit coupling, by second variation with a local stand-in for r²SCAN's exchange–correlation kernel in the spins' response", "program": "dft", "known_error": "On insulators with first-row d³ or high-spin d⁵ ions in our tests, it missed the measured anisotropy by up to 0.35 meV per magnetic atom."}, "notes": ["The finest k-mesh has 1,152 points, with 178 empty bands and a smearing of 0.1 eV.", "An element's sites are numbered as they come in the structure.", "The remaining notes are on the crystal's structure and ground state.", "The ground state's two gaps alone don't show whether spin–orbit coupling has inverted the bands.", "In our tests on five chlorides and bromides, the gap in r²SCAN with a U was up to 1.5 eV too narrow.", "With spin–orbit coupling a gap in r²SCAN+U+rVV10 is usually too narrow, unless the bands are inverted, so it needn't be nearer the real one than the gap without.", "r²SCAN+U+rVV10 can choose the wrong magnetic order, or give one to a crystal that really has none.", "With a U, an order of the d orbitals can distort a crystal far more than it really does."], "caution": "Some of these results are doubtful; see the notes after them.", "values": {"anisotropy_constant_MJ_per_m3": null}, "structure": {"cell": {"a": 13.239, "b": 7.594, "c": 6.43, "beta": 91.08}, "sites": [["V", "2a", 0, 0, 0], ["V", "4b", 0.2272, 0.2217, 0.9991], ["Te", "2a", 0.1557, 0, 0.708], ["I", "2a", 0.6515, 0, 0.7543], ["I", "2a", 0.8218, 0, 0.24], ["I", "4b", 0.4053, 0.2478, 0.7646], ["Cl", "2a", 0.3059, 0, 0.2166], ["Cl", "4b", 0.0782, 0.2244, 0.2079]], "relaxed_in": "r²SCAN+U+rVV10 (U = 1 eV on V)", "starting_structure": "a calculated one, made by putting other elements into a structure from the Materials Project or the Crystallography Open Database and relaxing it with the learned potential PET-OMat"}, "ground_state": {"method": "r²SCAN+U+rVV10", "program": "dft", "energy_above_hull_meV_per_atom": 160, "magnetic_order": "ferromagnetic"}, "notes_on_the_results": {"notes": ["None of the figures below is given as a value, since r²SCAN loses the gap that the crystal has in its ground state.", "Spin–orbit coupling is added to the collinear state by second variation. In r²SCAN the spin moments within atomic spheres are V1 1.83, V2 1.96, Te −0.24, I2 −0.07, I1 −0.08, I3 −0.09 μB. This calculation leaves out the U, so its moments and gap differ from the ground state's. The net spin moment gives μ₀M = 0.22 T.", "The easiest direction comes out as b. Spins along [1 0 0.03] cost 0.208 meV per magnetic atom more, and along c, the hardest, 2.768. The barrier between the first two is K = 0.31 MJ/m³, to within about 0.09 from the k-points and their smearing.", "Orbital moments within atomic spheres, in second variation, with the spins along b and then along [1 0 0.03], and positive where parallel to the atom's spin: V1 −0.019 and −0.048; V2 −0.024 and −0.017; Te 0.021 and 0.017; I2 0.009 and 0.009; I1 0.017 and 0.010; I3 0.013 and 0.016 μB.", "The remaining notes are on the crystal's structure and ground state.", "The crystal's relaxation began in space group P3m1 with 11 atoms in the primitive cell, and didn't keep that symmetry."]}, "run_times": {"this_property": ["r²SCAN single point with force-theorem magnetic anisotropy, 3 runs (11 atoms, spin-polarised): from 2.2 min (48 k-points) to 21 min (144 k-points, 1,152-point k-mesh for the non-self-consistent bands) on 16 vCPUs (Intel Xeon), summing to 27 min.", "pymatgen, Ewald sums of magnetic dipoles: 1 s on 4 vCPUs (AMD EPYC).", "Together these used 7.3 vCPU-hours."]}}